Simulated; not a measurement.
{"fragment": "CH3C(O)CHCC", "formula": "C5H4O", "face": "CoSi₂(111)", "about": "Part of a network of reactions for the thermal atomic layer deposition of CoSi2 on itself. The slab was cut from the crystal at rev-vdW-DF2's lattice (a = 5.349 Å), and is 10.7 Å thick, with its lowest 50% of atoms held and Si outermost. In rev-vdW-DF2 it had the lowest surface energy of 18 endings of 9 low-index faces that aren't polar, each in its smallest cell, at chemical potentials midway between those of the film's equilibria with its two neighbouring solids. In rev-vdW-DF2's tests of this slab with Cl, CO and an adatom, a finer k-mesh than the energies' moved an energy of adsorption by up to 0.02 eV (1.6%), a wider cell (where the site was the same) by 0.01 eV (1.2%), and more held layers by 0.09 eV (7.5%), where the percentages are of those energies' mean size.", "method": "Plane-wave PAW DFT. rev-vdW-DF2 made the structures and vibrations, from starts that learned potentials proposed, and r²SCAN+rVV10, optB88-vdW and RPBE are single points on those structures. optB88-vdW is close kin to rev-vdW-DF2, so their agreement shows little, and RPBE has no dispersion, so it binds large fragments too weakly. A star marks what is adsorbed. Each fragment is alone in its cell on a clean face, where a film that grows is crowded and rough. Energies are electronic, with no zero-point energy unless they say so. The slab is Co36Si72, with its lowest 54 atoms held, in a cell of 1.12 nm² by 27.5 Å, with a dipole correction. Its k-mesh is 2×2 shifted for structures and 3×3 shifted for energies, which are extrapolated from a Gaussian smearing of 0.2 eV. Each energy had a search for lower electronic states. rev-vdW-DF2's also tested for a magnet, and the other methods have spin only where it found one. Free molecules and solids were relaxed in rev-vdW-DF2 too, in cells and meshes of their own, and each method has one cutoff for them and the slab. Atoms count as bonded within 1.22 times the sum of their covalent radii plus 0.1 Å, and hollows of different stacking aren't told apart. Wavenumbers are with the slab held still, so by the reduced mass the stretch of a bond to one of its atoms is too low, by up to about half where that atom is much the lighter.", "search": "The learned potential PET-MAD relaxed 112 starts, which were made by docking it at random sites. It then tried 96 changes to the lowest. Another learned potential relaxed 144 more starts. DFT relaxed 5 of the proposed structures.", "known_errors": ["Against 9 binding energies of H, O and small molecules on Ru, Rh and Ir, derived from measurements, the mean absolute error was 0.33 eV (29% of the mean size) in rev-vdW-DF2, 0.49 (43%) in r²SCAN+rVV10, 0.33 (29%) in optB88-vdW and 0.29 (25%) in RPBE. In rev-vdW-DF2, all of them were too strong. RPBE's error is mostly that of NH₃ and two alkanes, which it binds too weakly or not at all. In rev-vdW-DF2, 7 differences between them of over 0.2 eV (0.61 on average) were 25% off, and 100% had the right sign. So rev-vdW-DF2 missed our pass mark (0.2 eV and 25%, with differences under 50% off and 85% right in sign). Trends between faces are barely tested. No measured case had a halogen, a precursor or a large ligand, or was on Mo or a compound.", "A random 75 early fragments were searched again, about three times as hard and from another seed. In rev-vdW-DF2 that found a state over 0.1 eV lower (3% of a mean formation energy) in 6 of them, by at most 0.8 eV. The larger ones among them had had about 50 to 65 starts on PET-MAD, where later ones have 112."], "first_starts_that_became_something_else_on_PET-MAD": {"CH3CCHCC* + O*": 3, "cyclo[C(CH3)CHCCO]*": 2}, "formation_energy_eV": {"reaction": "5 CH4(g) + H2O(g) → CH3C(O)CHCC* + 9 H2(g)", "rev-vdW-DF2": 5.64, "r²SCAN+rVV10": 6.27, "optB88-vdW": 5.55, "RPBE": 7.25, "range": "1.70 eV, 28% of their mean size (0.72 eV without RPBE)", "signs": "agree"}, "in_rev-vdW-DF2": {"bonded": "C to 2 Co and 2 Si; C to 1 Co and 1 Si; O to 1 Si", "bonds_to_the_slab_Å": {"C1–Si(s)": [1.84, 1.98], "C1–Co(s)": [1.98, 2.03], "C2–Si(s)": [1.9], "C2–Co(s)": [2.12], "O10–Si(s)": [1.7]}, "own_bonds_Å": {"C1–C2": 1.45, "C2–C3": 1.44, "C3–C5": 1.37, "C5–C6": 1.49, "C5–O10": 1.36}, "bader_charge_e": -2.86, "bader_charges_e": {"C1": -1.49, "C2": -0.7, "C3": -0.0, "C5": 0.53, "C6": 0.04, "O10": -1.34}, "work_function_eV": {"clean": 5.15, "with_it": 4.43}, "d_band_centre_of_the_bonded_atoms_when_clean_eV": -1.26, "largest_move_of_a_slab_atom_Å": 0.77, "poses_and_their_eV_above_it_on_the_structures_mesh": [["C to 2 Co and 2 Si; C to 1 Co and 1 Si; O to 1 Si", 0.0], ["C to 1 Co and 1 Si (×2); O to 1 Si", 0.32], ["C to 1 Co and 1 Si; O to 1 Si", 0.5], ["C to 1 Co and 1 Si (×2); O to 1 Co and 1 Si", 0.51]], "structure_Å": "C1 0.00 0.00 0.20; C2 0.93 0.68 1.09; C3 1.19 0.24 2.43; H4 1.82 0.85 3.07; C5 0.71 -0.93 2.96; C6 0.94 -1.37 4.37; H7 1.51 -0.63 4.93; H8 -0.02 -1.55 4.87; H9 1.48 -2.33 4.37; O10 0.02 -1.84 2.23; Si(s) -0.11 1.04 -1.48; Co(s) 1.78 -0.23 -0.63; Co(s) -1.89 -0.15 -0.51; Si(s) -0.24 -1.79 0.56; Si(s) 1.66 2.13 0.12"}, "notes_on_the_results": {"doubts": ["It moves an atom of the slab by 0.77 Å, so it doesn't simply lie on the face as that was cut."]}, "run_times": ["a search for a fragment's poses with the learned potential PET-MAD (118 atoms): 1,376 s on 16 vCPUs (AMD EPYC).", "relaxations with a learned potential, and not DFT (118 atoms): 17 s on one shared H100.", "rev-vdW-DF2 relaxation of a slab, 6 runs (108 to 118 atoms): 32 to 233 s each on 16 vCPUs (AMD EPYC).", "rev-vdW-DF2 single point on a slab, with a search for lower electronic states, 3 runs (108 to 118 atoms): 19 to 432 s each on 16 vCPUs (AMD EPYC).", "r²SCAN+rVV10 single point on a slab, with a search for lower electronic states, 2 runs (108 to 118 atoms): 115 to 317 s each on 16 vCPUs (AMD EPYC).", "optB88-vdW single point on a slab, with a search for lower electronic states, 2 runs (108 to 118 atoms): 45 to 71 s each on 16 vCPUs (AMD EPYC).", "RPBE single point on a slab, with a search for lower electronic states, 2 runs (108 to 118 atoms): 34 to 64 s each on 16 vCPUs (AMD EPYC).", "rev-vdW-DF2 force constants of an adsorbate by finite differences in the DFT code, 2 runs (118 atoms): 677 to 822 s each on 16 vCPUs (AMD EPYC)."]}